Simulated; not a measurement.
{"formula": "VTeS2", "space_group": "P2/m", "property": "plasma frequency and Fermi velocity", "method": {"name": "r²SCAN+rVV10", "program": "The DFT code and BoltzTraP2 26.3.1", "known_error": "In our tests on 28 metals, its plasma frequencies missed the measured ones by 13% in the median and were mostly too high, most of all in the magnets Fe and FeSn, at 1.7 and 2.6 times the measured."}, "notes": ["BoltzTraP2 interpolated the bands from 2288 irreducible k-points. The sums over the Fermi surface are at 300 K, without spin–orbit coupling. The plasma frequency is Drude's, unscreened. All electrons are taken to have one mean free path λ, which isn't calculated. Correlations that make electrons heavier are left out.", "These are the figures of the magnetic order that is given, and can change much with that order.", "The remaining notes are on the crystal's structure and ground state.", "Without a U, r²SCAN+rVV10 can turn an insulating sulfide or selenide with moments into a metal, as r²SCAN did GaV₄S₈ in our tests, though most such metals had no gap in HSE06 either.", "r²SCAN+rVV10 can give a metal moments that are too large, or that the real one lacks, and can choose the wrong order."], "caution": "The crystal's structure or ground state is in some doubt; see the notes after the results.", "structure": {"cell": {"a": 5.606, "b": 3.176, "c": 10.17, "beta": 99.29}, "sites": [["V", "1a", 0, 0, 0], ["V", "1e", 0.5, 0.5, 0], ["Te", "2m", 0.2485, 0, 0.5514], ["S", "2m", 0.3732, 0, 0.144], ["S", "2n", 0.1248, 0.5, 0.856]], "relaxed_in": "r²SCAN+rVV10", "starting_structure": "a calculated one from the Alexandria database"}, "values": {"plasma_frequency_eV": 3.95, "rms_fermi_velocity_1e5_m_per_s": 5.97, "resistivity_times_mean_free_path_1e-16_ohm_m2": 25.4, "lowest_plasma_frequency_eV": 0.84, "highest_plasma_frequency_eV": 6.01, "resistivity_times_mean_free_path_along_best_axis_1e-16_ohm_m2": 14.3, "resistivity_times_mean_free_path_along_worst_axis_1e-16_ohm_m2": 194, "spin_polarisation_of_current_percent": -20}, "ground_state": {"method": "r²SCAN+rVV10", "program": "dft", "energy_above_hull_meV_per_atom": 66, "magnetic_order": "ferromagnetic", "kind_of_order_is_decided_in_this_method": false}, "notes_on_the_results": {"notes": ["The plasma frequency is 6.01 eV along b, 3.16 at 2° from a and 0.84 at 2° from the normal to the ab plane, with a root mean square of 3.95.", "The resistivity times λ is 14.3 × 10⁻¹⁶ Ω m² along b, 23.3 at 3° from a and 194 at 3° from the normal to the ab plane, with a harmonic mean of 25.4.", "The mean plasma frequency is 2.50 eV for the majority spin and 3.06 eV for the minority spin, which add in squares. In these sums the two spins have 0.21 and 0.16 states per eV and atom, with root-mean-square velocities of 5.02 and 7.02 × 10⁵ m/s. With one relaxation time, the current's spin polarisation is 20%, in favour of the minority spin.", "The remaining notes are on the crystal's structure and ground state.", "The magnetic order is undecided, since the lowest states are too close to rank with confidence."]}, "run_times": {"this_property": ["r²SCAN+rVV10 single point with band energies, 10 runs (8 atoms, 512 k-points, spin-polarised): from 25 s (bands at 124 k-points) to 38 s (bands at 763 k-points) on 16 vCPUs (AMD EPYC), summing to 5.2 min.", "BoltzTraP2, band interpolation and Boltzmann transport, 4 runs (8 atoms): from 8 s (12 bands, 124 irreducible k-points) to 30 s (13 bands, 2,288 irreducible k-points) on 4 vCPUs (Intel Xeon), summing to 61 s.", "Together these used 87 vCPU-minutes."]}}